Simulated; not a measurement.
{"property": "hyperfine couplings of a paramagnetic defect, as ESR and ENDOR would see them", "host": "silicon", "formula": "Si", "defect": "Al on a site of Si next to an interstitial Cr", "symbol": "Al_Si–Cr_i", "charge": 0, "spin_S": "5/2", "method": "Every coupling is calculated by DFT, and not measured, in the plane-wave PAW program VASP 6.6.1 (a patched build), with the tensors as in Szász, Hornos, Marsman and Gali (Phys. Rev. B 88, 075202). Each is under its method's name: the screened hybrid HSE06; DD-PBE0, an unscreened hybrid with a share of 1/ε∞ = 0.089 of exact exchange (with ε∞ from HSE06 in our DFT code); the meta-GGA r²SCAN; or the GGA PBEsol. With less exact exchange a trapped carrier tends to spread further. The cell has 216 sites, on r²SCAN's lattice from our DFT code, with the Γ point alone, a cutoff of 400 eV and the PAW files Al_GW, Cr_pv and Si_GW. The starting structure and the spin came from an earlier search over sites, shapes and spins, in r²SCAN and HSE06 in our DFT code. HSE06 relaxed it at that spin, aiming at forces under 0.05 eV/Å. Each method was then made self-consistent at that one structure and spin, from HSE06's orbitals. To show the one k-point's error, which is probably smaller in the hybrids, PBEsol was also run on a 2×2×2 Monkhorst–Pack mesh. The contact term includes VASP's perturbative term for the core's polarisation at Cr, which VASP finds with a GGA's potential in every method. It leaves out the frozen core's polarisation at Al and Si. No zero-field splitting is given, since this method can't give one for spins on heavier atoms or on separate anions. The calculation is scalar-relativistic, with no spin–orbit coupling, and so has no g shift and no orbital term. It has no vibrations either. Nuclear spins, moments and abundances are from EasySpin's table, after Stone (IAEA INDC(NDS)-0658 and 0650).", "lab_check": "For transition-metal guests' own nuclei, the method missed its check against 28 measured couplings: HSE06's median error in a coupling's size was 39%, with 8 within 30%. DD-PBE0's was 39%, r²SCAN's 51% and PBEsol's 48%. Even the 16 d³ and d⁵ ions of V to Fe, which have little orbital moment, were all too small in size in HSE06, by 30 to 57%. The 5 d⁷ and d⁸ ions of Co, Ni and Cu, whose orbital term is left out, were all too large, by 15 to 216%. For nuclei other than transition-metal guests' own, the method passed its check against 73 measured couplings of 45 centres: HSE06's median error in a coupling's size was 7%, with 65 within 30%. DD-PBE0's was 7%, r²SCAN's 10% and PBEsol's 19%. HSE06's median error in 16 measured quadrupole couplings' sizes was 8%, and 58 of 71 centres had the point group of their source's model. Signs weren't checked, and many of the measured values were read from abstracts or from others' tables. Another 8 measured centres have no finished calculation.", "known_error": "In tests in HSE06 on a few centres, the largest coupling of the atom with the most spin changed by up to 7% in a cell twice as large (5 centres, in SiC, AlN, Si₃N₄ and HfO₂), by up to 3% with a higher cutoff and finer grids (9 centres), and by under 1% when relaxed further (10). In the first two of those tests, weaker couplings changed by up to 11% and 6%. All of those were at the Γ point. For five more centres in smaller cells of InGaZnO₄, In₂O₃ and ZnO, three of them at a mean-value point, the higher cutoff and finer grids changed none by over 4%. In narrower gaps the spin reaches further, and the errors are larger: for Se⁺ in Si, in PBEsol, 512 sites on a mesh changed the nearest Si's coupling by about 20%, and a weaker one by over a factor of two. Each PAW file was tested on a few small radicals or free ions, against all-electron X2C in PySCF in the same functional, with the coupling's operator by our own code. Each isotope below has VASP's error in a for the worst test with s-like spin, and for the worst with pure p or d spin, whose a comes from polarisation alone, where there was such a test. Those errors are percentages of the all-electron HSE06 value, and a positive one lies on the side away from zero. With p or d spin, much of r²SCAN's and PBEsol's difference from HSE06 in a is this error in the core's treatment, so b and the atoms' spins compare the functionals more fairly. The field gradients weren't tested in that way. Quadrupole couplings of B, Zn, Ga, Ge and In may be somewhat off. Searching 61 defects again, with three times the random moves, found a lower state at 7 of their 183 stable charges (4%).", "definitions": "Couplings are for H = S·A·I, with the state's whole spin S, and include the sign of the isotope's magnetic moment. The isotropic part a is the contact term. The axial part b is half of the dipolar principal value of largest size, so an axial tensor has a + 2b along its axis and a − b across it. At g = 2, 28.0 MHz splits a line by 1 mT. Vzz is the electric field gradient's principal value of largest size, and η is |Vxx − Vyy|/|Vzz|. In the methods other than HSE06, b and Vzz are from the principal values whose axes lie nearest to HSE06's. An atom's spin is the net spin, in electrons, of all the space that is nearer to it than to any other atom, so a vacancy's is shared among its neighbours. The parts by angular momentum are those within its PAW sphere, which misses much of a diffuse orbital and can take in some of a neighbour's. Places are in Å from the defect's middle. They and the axes are in the Cartesian frame of the primitive cell below. A small v is a vacancy.", "notes": ["Spin lies in the d shell of Cr. Except in high-spin d⁵ and octahedral d³, the missing orbital term can change its couplings by up to a factor of three, or even their sign.", "The quadrupole coupling of Al may be somewhat too small, through its PAW file."], "structure_in_HSE06": {"in_words": "One Al lies on a 4-fold site of Si, with 4 Si at 2.36 to 2.49 Å and 1 Cr at 2.51 Å. One Cr lies between the sites, with 9 Si at 2.50 to 2.77 Å and 1 Al at 2.51 Å. Those two atoms are 2.51 Å apart.", "atoms_as_element_x_y_z_spin": ["Al 0.73 -0.73 -0.73 0.08", "Cr -0.73 0.73 0.73 3.98", "Si 2.09 -2.09 -2.09 0.00", "Si 2.00 0.78 0.79 0.05", "Si -0.79 0.78 -2.00 0.05", "Si -0.79 -2.00 0.79 0.05", "Si -2.19 2.19 -0.68 0.08", "Si 0.68 2.19 2.19 0.08", "Si -2.19 -0.68 2.19 0.08", "Si -0.76 3.49 0.76 0.05", "Si -3.50 0.75 0.76 0.05", "Si -0.76 0.75 3.50 0.05"]}, "spin_on_all_atoms_by_element": {"HSE06": {"Al": 0.08, "Cr": 3.98, "Si": 0.95}, "DD-PBE0": {"Al": 0.09, "Cr": 3.69, "Si": 1.22}, "r²SCAN": {"Al": 0.09, "Cr": 3.73, "Si": 1.18}, "PBEsol": {"Al": 0.11, "Cr": 3.25, "Si": 1.64}, "PBEsol on the mesh": {"Al": 0.1, "Cr": 3.42, "Si": 1.48}}, "isotopes": {"⁵³Cr": {"I": "3/2", "γ/2π_MHz/T": -2.411, "Q_barn": -0.15, "natural_abundance_percent": 9.501, "tests_on_radicals": {"with pure d spin": {"all_electron_a_in_HSE06_MHz": 62.9, "VASP's_error_percent": {"HSE06": 1, "r²SCAN": 27, "PBEsol": 7}}}}, "²⁷Al": {"I": "5/2", "γ/2π_MHz/T": 11.103, "Q_barn": 0.1466, "natural_abundance_percent": 100.0, "tests_on_radicals": {"with s-like spin": {"all_electron_a_in_HSE06_MHz": 640, "VASP's_error_percent": {"HSE06": -1, "r²SCAN": -5, "PBEsol": 0}}, "with pure p spin": {"all_electron_a_in_HSE06_MHz": -118, "VASP's_error_percent": {"HSE06": 4, "r²SCAN": 11, "PBEsol": -4}}, "VASP's_error_in_b_in_HSE06_percent": 0}}, "²⁹Si": {"I": "1/2", "γ/2π_MHz/T": -8.465, "natural_abundance_percent": 4.6832, "tests_on_radicals": {"with s-like spin": {"all_electron_a_in_HSE06_MHz": -416, "VASP's_error_percent": {"HSE06": 1, "r²SCAN": -5, "PBEsol": 2}}, "with pure p spin": {"all_electron_a_in_HSE06_MHz": -145, "VASP's_error_percent": {"HSE06": 3, "r²SCAN": -15, "PBEsol": 8}}, "VASP's_error_in_b_in_HSE06_percent": -1}}}, "about_the_shells": "No symmetry was imposed on the runs. The approximate point group has those of the crystal's operations that keep the nearby atoms within 0.07 Å (0.2 Å in a flexible network, if its bonds match), and the main spins and their couplings within 15%, in HSE06 or on a mesh if one was run. Spins and tensors are averaged over it, since the supercell and its k-point often have less symmetry than the defect. Where they split like nuclei by more than that, the group found is too low. A shell is the nuclei of one element that lie about as far from the defect's middle and whose principal values match within about 5% of the largest, by symmetry or by chance. Its values are their mean, and its place, neighbours and axis are those of one of them. Only the defect's own atoms, those with the most spin and the most strongly coupled are given, and none that lies nearly as close to the defect's image in the next cell. The values are for one frozen structure, whose spin can be gathered on fewer atoms than ESR finds. A real centre that hops or tunnels between like distortions shows their average, and one on another of the host's sites may differ.", "approximate_point_group": "C3v", "shells": [{"nucleus": "⁵³Cr", "count": 1, "role": "the defect's own and the one with the most spin in HSE06", "place_Å": "-0.73 0.73 0.73", "neighbours": "9 Si at 2.50 to 2.77 Å and 1 Al at 2.51 Å", "spin_on_each_atom": {"HSE06": 3.978, "DD-PBE0": 3.686, "r²SCAN": 3.735, "PBEsol": 3.254, "PBEsol on the mesh": 3.42}, "spin_in_its_sphere_in_HSE06": {"s": 0.033, "p": 0.038, "d": 3.723}, "isotropic_a_MHz": {"HSE06": 17.6, "DD-PBE0": 15.0, "r²SCAN": 7.63, "PBEsol": 13.5, "PBEsol on the mesh": 13.8}, "core's_part_of_a_in_HSE06_MHz": 42.6, "axial_b_MHz": {"HSE06": -0.04, "DD-PBE0": 0.05, "r²SCAN": 0.05, "PBEsol": 0.24, "PBEsol on the mesh": 0.09}, "principal_values_in_HSE06_MHz": [17.6, 17.6, 17.5], "quadrupole_coupling_eQVzz/h_MHz": {"HSE06": 1.8, "DD-PBE0": 1.95, "r²SCAN": 1.87, "PBEsol": 1.99, "PBEsol on the mesh": 2.43}, "η_in_HSE06": 0.0}, {"nucleus": "²⁷Al", "count": 1, "role": "the defect's own", "place_Å": "0.73 -0.73 -0.73", "from_the_nearest_atom_with_the_most_spin_Å": 2.51, "neighbours": "4 Si at 2.36 to 2.49 Å and 1 Cr at 2.51 Å", "spin_on_each_atom": {"HSE06": 0.077, "DD-PBE0": 0.093, "r²SCAN": 0.09, "PBEsol": 0.108, "PBEsol on the mesh": 0.102}, "spin_in_its_sphere_in_HSE06": {"s": -0.004, "p": 0.014, "d": 0.005}, "isotropic_a_MHz": {"HSE06": -7.76, "DD-PBE0": -6.18, "r²SCAN": -4.91, "PBEsol": -3.11, "PBEsol on the mesh": -4.33}, "axial_b_MHz": {"HSE06": 0.17, "DD-PBE0": -0.16, "r²SCAN": -0.09, "PBEsol": -0.46, "PBEsol on the mesh": -0.3}, "principal_values_in_HSE06_MHz": [-7.92, -7.92, -7.42], "axis_of_b_in_HSE06": "0.58 -0.58 -0.58", "quadrupole_coupling_eQVzz/h_MHz": {"HSE06": -11.7, "DD-PBE0": -12.0, "r²SCAN": -12.0, "PBEsol": -12.5, "PBEsol on the mesh": -12.0}, "η_in_HSE06": 0.0}, {"nucleus": "²⁹Si", "count": 3, "place_Å": "-2.19 2.19 -0.68", "from_the_nearest_atom_with_the_most_spin_Å": 2.5, "neighbours": "4 Si at 2.32 to 2.41 Å and 1 Cr at 2.50 Å", "spin_on_each_atom": {"HSE06": 0.083, "DD-PBE0": 0.1, "r²SCAN": 0.097, "PBEsol": 0.119, "PBEsol on the mesh": 0.113}, "spin_in_its_sphere_in_HSE06": {"s": -0.005, "p": 0.013, "d": 0.009}, "isotropic_a_MHz": {"HSE06": 9.09, "DD-PBE0": 7.77, "r²SCAN": 7.98, "PBEsol": 5.32, "PBEsol on the mesh": 5.66}, "axial_b_MHz": {"HSE06": 0.59, "DD-PBE0": 0.81, "r²SCAN": 0.8, "PBEsol": 1.01, "PBEsol on the mesh": 0.87}, "principal_values_in_HSE06_MHz": [10.3, 8.86, 8.14], "axis_of_b_in_HSE06": "0.62 -0.62 0.48"}, {"nucleus": "²⁹Si", "count": 3, "place_Å": "2.02 3.53 3.54", "from_the_nearest_atom_with_the_most_spin_Å": 4.83, "neighbours": "4 Si at 2.32 to 2.36 Å", "spin_on_each_atom": {"HSE06": 0.011, "DD-PBE0": 0.018, "r²SCAN": 0.014, "PBEsol": 0.026, "PBEsol on the mesh": 0.025}, "spin_in_its_sphere_in_HSE06": {"s": 0.003, "d": 0.002}, "isotropic_a_MHz": {"HSE06": -5.18, "DD-PBE0": -5.72, "r²SCAN": -5.83, "PBEsol": -5.93, "PBEsol on the mesh": -6.2}, "axial_b_MHz": {"HSE06": -0.29, "DD-PBE0": -0.4, "r²SCAN": -0.34, "PBEsol": -0.55, "PBEsol on the mesh": -0.49}, "principal_values_in_HSE06_MHz": [-5.75, -4.9, -4.88], "axis_of_b_in_HSE06": "0.58 0.58 0.58"}, {"nucleus": "²⁹Si", "count": 3, "place_Å": "-4.84 2.12 2.12", "from_the_nearest_atom_with_the_most_spin_Å": 4.56, "neighbours": "4 Si at 2.35 to 2.36 Å", "spin_on_each_atom": {"HSE06": 0.009, "DD-PBE0": 0.01, "r²SCAN": 0.009, "PBEsol": 0.012, "PBEsol on the mesh": 0.012}, "spin_in_its_sphere_in_HSE06": {"s": 0.002, "p": 0.001, "d": 0.001}, "isotropic_a_MHz": {"HSE06": -2.9, "DD-PBE0": -3.51, "r²SCAN": -3.64, "PBEsol": -4.04, "PBEsol on the mesh": -4.13}, "axial_b_MHz": {"HSE06": -0.2, "DD-PBE0": -0.19, "r²SCAN": -0.18, "PBEsol": -0.15, "PBEsol on the mesh": -0.17}, "principal_values_in_HSE06_MHz": [-3.31, -2.77, -2.62], "axis_of_b_in_HSE06": "0.77 -0.45 -0.45"}, {"nucleus": "²⁹Si", "count": 3, "place_Å": "2.00 0.78 0.79", "from_the_nearest_atom_with_the_most_spin_Å": 2.73, "neighbours": "3 Si at 2.34 to 2.39 Å, 1 Al at 2.48 Å and 1 Cr at 2.73 Å", "spin_on_each_atom": {"HSE06": 0.054, "DD-PBE0": 0.066, "r²SCAN": 0.064, "PBEsol": 0.078, "PBEsol on the mesh": 0.074}, "spin_in_its_sphere_in_HSE06": {"s": -0.001, "p": 0.007, "d": 0.004}, "isotropic_a_MHz": {"HSE06": 1.21, "DD-PBE0": 1.36, "r²SCAN": 1.68, "PBEsol": 1.74, "PBEsol on the mesh": 0.46}, "axial_b_MHz": {"HSE06": -1.56, "DD-PBE0": -1.74, "r²SCAN": -1.84, "PBEsol": -1.89, "PBEsol on the mesh": -1.73}, "principal_values_in_HSE06_MHz": [3.07, 2.47, -1.9], "axis_of_b_in_HSE06": "-0.06 0.71 0.71"}, {"nucleus": "²⁹Si", "count": 3, "place_Å": "-4.84 -0.62 -0.61", "from_the_nearest_atom_with_the_most_spin_Å": 4.53, "neighbours": "4 Si at 2.36 Å", "spin_on_each_atom": {"HSE06": 0.008, "DD-PBE0": 0.01, "r²SCAN": 0.009, "PBEsol": 0.011, "PBEsol on the mesh": 0.011}, "spin_in_its_sphere_in_HSE06": {"s": 0.001, "p": 0.001, "d": 0.001}, "isotropic_a_MHz": {"HSE06": -2.63, "DD-PBE0": -3.34, "r²SCAN": -3.42, "PBEsol": -4.09, "PBEsol on the mesh": -3.54}, "axial_b_MHz": {"HSE06": -0.19, "DD-PBE0": -0.18, "r²SCAN": -0.16, "PBEsol": -0.13, "PBEsol on the mesh": -0.17}, "principal_values_in_HSE06_MHz": [-3.02, -2.51, -2.36], "axis_of_b_in_HSE06": "0.77 0.45 0.45"}, {"nucleus": "²⁹Si", "count": 6, "place_Å": "3.34 2.12 -0.60", "from_the_nearest_atom_with_the_most_spin_Å": 4.5, "neighbours": "4 Si at 2.35 to 2.36 Å", "spin_on_each_atom": {"HSE06": 0.009, "DD-PBE0": 0.011, "r²SCAN": 0.01, "PBEsol": 0.012, "PBEsol on the mesh": 0.013}, "spin_in_its_sphere_in_HSE06": {"s": 0.001, "d": 0.001}, "isotropic_a_MHz": {"HSE06": -2.56, "DD-PBE0": -3.2, "r²SCAN": -3.25, "PBEsol": -3.83, "PBEsol on the mesh": -3.82}, "axial_b_MHz": {"HSE06": -0.2, "DD-PBE0": -0.2, "r²SCAN": -0.18, "PBEsol": -0.17, "PBEsol on the mesh": -0.17}, "principal_values_in_HSE06_MHz": [-2.95, -2.45, -2.28], "axis_of_b_in_HSE06": "0.82 0.31 -0.48"}], "agreement_between_methods": {"about": "Each is against HSE06. The overlap is 1 − Σ|s − s′|/Σ(|s| + |s′|) over all atoms, and is 1 where their spins are the same. The counts and the mean are over the shells above that have a principal value of 5 MHz or more in HSE06, and the mean is of the changes' sizes, in the principal value whose axis lies nearest to that of HSE06's largest.", "DD-PBE0": {"overlap_of_the_atoms'_spins": 0.94, "shells_with_the_same_sign_of_a": "4 of 4", "same_strongest_shell": true, "mean_change_in_the_largest_principal_value_percent": 15}, "r²SCAN": {"overlap_of_the_atoms'_spins": 0.95, "shells_with_the_same_sign_of_a": "4 of 4", "same_strongest_shell": false, "mean_change_in_the_largest_principal_value_percent": 29}, "PBEsol": {"overlap_of_the_atoms'_spins": 0.86, "shells_with_the_same_sign_of_a": "4 of 4", "same_strongest_shell": true, "mean_change_in_the_largest_principal_value_percent": 35}}, "host_crystal": {"space_group": "Fd-3m", "primitive_cell_Å": ["0.0000 2.7221 -2.7221", "-2.7221 -2.7221 0.0000", "0.0000 2.7221 2.7221"], "supercell_matrix": [[-3, -6, -3], [-3, 0, 3], [-3, 0, -3]], "nearest_image_Å": 16.3}, "run_times": ["a rough start in PBEsol or PBEsol+U, an HSE06 relaxation, and the couplings in HSE06 and then in the three other methods, and in PBEsol on a mesh, in VASP (217 atoms): 7,541 s on 32 vCPUs (AMD EPYC)."]}